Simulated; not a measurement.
{"formula": "Na4BeAlSi4O12Cl", "space_group": "I-4", "property": "electronic permittivity and Born charges", "method": {"name": "HSE06 perturbation theory, with the ions held, on the structure from r²SCAN", "program": "dft", "known_error": "In our tests of HSE06 on 19 crystals without moments, the electronic permittivity was typically 2% from the measured one, and at worst 35% too low."}, "notes": ["The indices and the reflectance, at normal incidence, hold well below the gap and above the vibrations, and the polarisability is by Clausius and Mossotti's relation. A single permittivity is a mean over directions, and the single index and the reflectance follow from the mean electronic permittivity. The principal indices are listed lowest first, and the birefringence is their spread.", "Tensors have x along a and y in the plane of a and b, and a Born tensor is that of the atom at its site's listed position, with a row for each direction of the field. An element's sites are numbered in the structure's order.", "The structure's stability wasn't tested in HSE06.", "The remaining notes are on the crystal's structure and ground state.", "The gap in r²SCAN is typically 20 to 30% too narrow, by our tests."], "caution": "The crystal's structure or ground state is in some doubt; see the notes after the results.", "structure": {"cell": {"a": 8.623, "c": 8.869}, "sites": [["Na", "8g", 0.1543, 0.3015, 0.0677], ["Be", "2a", 0, 0, 0], ["Al", "2b", 0, 0, 0.5], ["Si", "8g", 0.0141, 0.2464, 0.7541], ["O", "8g", 0.0385, 0.8474, 0.8992], ["O", "8g", 0.0783, 0.1476, 0.6125], ["O", "8g", 0.1329, 0.6508, 0.6909], ["Cl", "2c", 0, 0.5, 0.25]], "relaxed_in": "r²SCAN", "starting_structure": "a measured one from the Crystallography Open Database"}, "values": {"electronic_permittivity": 2.2, "refractive_index": 1.48, "principal_refractive_indices": [1.484, 1.484, 1.487], "birefringence": 0.003, "reflectance_below_the_gap": 0.038, "electronic_polarisability_Å3_per_formula_unit": 22.5, "electronic_permittivity_tensor": [[2.2, 0, 0], [0, 2.2, 0], [0, 0, 2.21]], "born_charges_e": [{"site": "Na", "mean": 1.05, "tensor": [[1.04, -0.01, 0.05], [0, 1.05, 0], [0.06, 0, 1.07]]}, {"site": "Be", "mean": 1.98, "tensor": [[1.91, 0.12, 0], [-0.12, 1.91, 0], [0, 0, 2.13]]}, {"site": "Al", "mean": 2.66, "tensor": [[2.51, -0.22, 0], [0.22, 2.51, 0], [0, 0, 2.96]]}, {"site": "Si", "mean": 3.07, "tensor": [[2.98, 0.03, 0.18], [-0.03, 3.31, 0.03], [-0.23, 0.01, 2.9]]}, {"site": "O1", "mean": -1.65, "tensor": [[-1.26, -0.04, -0.05], [-0.02, -1.82, -0.63], [-0.12, -0.58, -1.88]]}, {"site": "O2", "mean": -1.67, "tensor": [[-1.3, 0, 0.08], [-0.03, -1.8, -0.68], [0.11, -0.62, -1.9]]}, {"site": "O3", "mean": -1.71, "tensor": [[-2.03, 0.83, 0.1], [0.85, -1.88, 0.03], [0.05, -0.03, -1.21]]}, {"site": "Cl", "mean": -1.01, "tensor": [[-1.0, 0, 0], [0, -1.0, 0], [0, 0, -1.03]]}]}, "measured": ["Measured: refractive index 1.495 (tugtupite, at 589 nm).", "Measured: refractive index 1.5 (tugtupite, at 589 nm, mean index).", "Measured: size of the birefringence 0.006 (tugtupite, natural mineral).", "Measured: size of the birefringence 0.006 (tugtupite, single crystal, at 589 nm)."], "ground_state": {"method": "r²SCAN", "program": "dft", "energy_above_hull_meV_per_atom": 0, "magnetic_order": "none"}, "notes_on_the_results": {"notes": ["The remaining notes are on the crystal's structure and ground state.", "Learned potentials relaxed some other structures of this formula and put them higher, and DFT didn't calculate them, so one may still be lower."]}, "run_times": {"this_property": ["HSE06 single point (23 atoms, 2×2×2 k-mesh): 11 s on 16 vCPUs (AMD EPYC).", "HSE06 DFPT permittivity and Born charges with their ground state (23 atoms, 2×2×2 k-mesh, further k-points of its own for the field's response): 41 s on 16 vCPUs (AMD EPYC).", "Together these used 14 vCPU-minutes."]}}